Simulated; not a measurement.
{"formula": "C22H18Cl4O4", "space_group": "C2/m", "property": "refractive index and optical absorption", "method": {"name": "r²SCAN+rVV10 by independent particles, moved to HSE06's gap, without excitons, local fields, phonons or spin–orbit coupling", "program": "dft", "known_error": "In our tests on three crystals of molecules or rare-gas atoms the refractive index was 6 to 9% too high, partly because their relaxed cells are denser than the measured ones."}, "notes": ["Local fields, which are strong in a molecule or a molecular ion, would lower the index most along its bonds, and can halve the birefringence, though they hardly changed a carbonate's.", "The onsets rest on HSE06's gap, which is too narrow in such crystals, and leave out excitons, which lower a real edge and so take back much of that error, or reverse it. In our two tests, that gap lay 0.3 and 0.4 eV above the measured edge of absorption.", "Coordinates of k are in the reciprocal axes of the conventional cell."], "caution": "The crystal's structure or ground state is in some doubt; see the notes after the results.", "values": {"refractive_index_at_long_wavelengths": 2.52, "electronic_permittivity": 6.64, "refractive_index_at_589_nm": 2.31, "refractive_index_at_589_nm_by_polarisation": {"along b": 1.04, "at 10° from c": 1.97, "nearly perpendicular to the bc plane": 3.92}, "birefringence_at_long_wavelengths": 1.27, "birefringence_at_589_nm": 2.881, "abbe_number": null, "onset_of_direct_absorption_at_1_per_μm_eV": 0.72, "onset_above_band_gap_eV": 0.01, "onset_of_direct_absorption_at_10_per_μm_eV": 0.72, "direct_absorption_at_589_nm_per_μm": 9.0, "efficiency_of_an_ideal_solar_cell_0.5_μm_thick_by_direct_absorption_percent": 21.0}, "structure": {"cell": {"a": 19.37, "b": 6.192, "c": 8.761, "beta": 109.84}, "sites": [["C", "4i", 0.0267, 0, 0.3674], ["C", "4i", 0.0471, 0, 0.6639], ["C", "4i", 0.0792, 0, 0.5343], ["C", "4i", 0.2803, 0, 0.129], ["C", "4i", 0.3091, 0, 0.4296], ["C", "4i", 0.3301, 0, 0.7298], ["C", "4i", 0.3347, 0, 0.297], ["C", "4i", 0.3582, 0, 0.5904], ["C", "4i", 0.4092, 0, 0.3268], ["C", "4i", 0.4325, 0, 0.6142], ["C", "4i", 0.4607, 0, 0.4855], ["H", "4i", 0.2163, 0, 0.479], ["H", "4i", 0.3076, 0, 0.0388], ["H", "4i", 0.3758, 0, 0.8445], ["H", "4i", 0.4273, 0, 0.2229], ["H", "4i", 0.4695, 0, 0.7386], ["H", "8j", 0.2036, 0.3575, 0.2734], ["H", "8j", 0.2553, 0.3584, 0.8912], ["O", "4i", 0.1463, 0, 0.5661], ["O", "4i", 0.2361, 0, 0.3898], ["Cl", "4i", 0.0628, 0, 0.2147], ["Cl", "4i", 0.1086, 0, 0.8576]], "relaxed_in": "r²SCAN+rVV10", "starting_structure": "a measured one from the Crystallography Open Database"}, "ground_state": {"method": "r²SCAN+rVV10", "program": "dft", "energy_above_hull_meV_per_atom": 230, "magnetic_order": "none"}, "notes_on_the_results": {"notes": ["Every transition is moved up by 0.32 eV, which makes the least direct gap 0.72 eV, as in HSE06. That is also its band gap.", "The transition across r²SCAN+rVV10's least direct gap, at the zone-boundary point k = (0.5, 0.5, 0), is weak: its Kane energy 2|p|²/m is 0.55 eV, as a mean over polarisations. The first transition at that point whose mean Kane energy is 1 eV or more lies 2.28 eV higher. But absorption is strong just above that gap, so the transition across the least direct gap doesn't describe the edge.", "Some polarisation reaches 1 per μm at 0.72 eV, and each has done so by 3.50 eV. But they don't all reach it at once until 3.96 eV.", "Up to 8 eV, the mean ε₂, smoothed by 0.1 eV, has 8 peaks, of which the lowest in energy and the most prominent are 11 at 0.8 eV, 4.4 at 2.2 eV, 2.7 at 3.9 eV and 3.6 at 5.0 eV.", "Light of 589 nm lies above the direct gap, so the index there is the real part of a complex one, which we haven't tested and which can change fast with the wavelength. The mean index doesn't rise from 656 nm to 486, where it is 2.01 and 1.23, so it has no Abbe number.", "The mean indices, the absorption, its onsets and the efficiency are from n and k averaged over the three principal polarisations, whose permittivities are the eigenvalues of the complex tensor. The electronic permittivity is the mean of those eigenvalues in the static limit, and so needn't be the mean index squared. At 589 nm the three polarisations have indices of 1.04, 1.97 and 3.92, and coefficients 4πk/λ of 0.12, 0.27 and 26 per μm. The onsets that are given for single polarisations are for linear ones, which needn't be these. Where the polarisations differ much, a real film or powder can be far from their mean, depending on its grains' size and orientation.", "Sunlight (AM1.5G) offers 59.8 mA/cm² above the band gap of 0.72 eV, of which a film 500 nm thick on a mirror, with no reflection at its front, absorbs 52.3. With only the radiative loss of a perfect absorber with that gap, a film's efficiency would be 21.0%.", "The remaining notes are on the crystal's structure and ground state.", "In r²SCAN+rVV10, a gap as narrow as this crystal's is often half the real one, or less."]}, "run_times": {"this_property": ["HSE06 single point with band energies (48 atoms, 36 k-points, bands at 5 k-points): 31 s on 32 vCPUs (Intel Xeon).", "r²SCAN+rVV10 single point with independent-particle optics (48 atoms, 64 k-points, 32-point k-mesh for the optics, 198 bands, k·p interpolation between the k-points): 36 s on 16 vCPUs (Intel Xeon).", "r²SCAN+rVV10 single point with independent-particle optics (48 atoms, 64 k-points, 1 k-point for the optics, 54 empty bands): 26 s on 16 vCPUs (Intel Xeon).", "Together these used 33 vCPU-minutes."]}}